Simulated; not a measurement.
{"formula": "WPd6In", "space_group": "P4/mmm", "property": "magnetic ground state among collinear orders", "method": {"name": "r²SCAN", "program": "dft", "known_error": "On metals with no moment on V to Ni or in an f shell in our tests, it told rightly whether a magnet has a net moment or is an antiferromagnet in 4 of 7, gave moments to 7 of 18 that have no magnetic order, and made weak magnets' moments several times too large. Its competing phases and elements may have used any of our builds. Put on one zero, their energies agreed within 0.13 meV per atom in nine of ten, but about one magnetic run in fifty ended in another state."}, "notes": ["The moments are spins alone, and a site's is that within a sphere whose radius is about 0.4 of its atom's shortest bond.", "A label such as Pd3 counts that element's sites, in the structure's order.", "The values with spin–orbit coupling rest on a further run, with no atom moved and the spins started along c. All the others leave it out.", "The polarisation is averaged over about 0.1 eV."], "caution": "Some of these results are doubtful; see the notes after them.", "values": {"magnetic_order": "ferromagnetic", "kind_of_order_is_decided_in_this_method": false, "net_moment_μB_per_formula_unit": 0.73, "magnetisation_T": 0.069, "site_moments_μB": {"W": 0.47, "Pd3": 0.03}, "spin_polarisation_at_fermi_level_percent": 42, "with_spin_orbit": {"sizes_of_spin_moments_μB": {"W": 0.0}, "net_spin_moment_μB_per_formula_unit": 0.0}, "without_it_on_the_same_k_points": {"sizes_of_spin_moments_μB": {"W": 0.45}, "net_spin_moment_μB_per_formula_unit": 0.7}, "list_of_orders": [{"order": "parallel spins", "energy_meV_per_magnetic_atom": 0}, {"order": "spins opposed in none of the W–W pairs at 3.94 Å and all at 7.95 Å", "energy_meV_per_magnetic_atom": 4.7}, {"order": "spins opposed in all of the W–W pairs at 3.94 Å and all at 7.95 Å (0.3 μB on W)", "energy_meV_per_magnetic_atom": 9.3}, {"order": "no moments", "energy_meV_per_magnetic_atom": 10.9}]}, "structure": {"cell": {"a": 3.936, "c": 7.954}, "sites": [["W", "1a", 0, 0, 0], ["Pd", "1c", 0.5, 0.5, 0], ["Pd", "1d", 0.5, 0.5, 0.5], ["Pd", "4i", 0, 0.5, 0.236], ["In", "1b", 0, 0, 0.5]], "relaxed_in": "r²SCAN", "starting_structure": "a calculated one from the Alexandria database"}, "ground_state": {"method": "r²SCAN", "program": "dft", "energy_above_hull_meV_per_atom": 50}, "notes_on_the_results": {"notes": ["By their coarse meshes of k-points, the list's energies can be several meV off.", "The magnetic order is undecided, since the lowest states are too close to rank with confidence. One of them has opposed spins and no net moment, and the values are for another. DFT often gives a metal weak moments that the real one lacks, so this one's may not be real.", "This is the lowest state found from seven collinear starts. The list's distances and energies, per W, are from rougher runs with fewer k-points, on the structure relaxed from parallel spins. With the full k-points, and relaxed only where that promised a gain, the best other state lies 2.4 meV per W higher.", "Its states at the Fermi level have no value with spin–orbit coupling, since the ground state and the further runs with it and without it don't all have the same net moment, which may or may not be the coupling's doing.", "The moments vanish in a run with spin–orbit coupling, so the magnetic order that is given may exist only without it."]}}